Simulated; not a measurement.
{"formula": "Pd2MnSn", "space_group": "Fm-3m", "property": "relaxed structure and ground state", "method": {"name": "r²SCAN", "program": "dft", "spin_orbit_shift_from": {"band gap": "r²SCAN+SOC", "formation energy": "r²SCAN+SOC"}, "in_general": "The crystal is relaxed with density functional theory in a plane-wave PAW code, using r²SCAN, a meta-GGA functional, with spin. DFT starts from a learned potential's guess (PET-MAD or PET-OMat) where that lies near the starting structure, and from the starting structure too where the guess goes far. A few collinear magnetic orders are tried wherever a moment survives, and the relaxation keeps the starting symmetry unless such an order lowers it. All this is at 0 K, for perfectly ordered crystals, without zero-point energy, spin–orbit coupling, a Hubbard U or long-range dispersion forces.", "caveats": ["Grey tin, the reference for Sn, really lies about 0.02 eV per atom below white tin, the metal (Mehl et al., arXiv:2010.07168), and r²SCAN makes that 0.13. So a metal's formation energy can be about 0.1 eV too high for each Sn atom, as our fit to measured intermetallics also finds, with a wide scatter. That changes its energy above competing phases only as far as elemental Sn is one of those competing phases.", "In our tests r²SCAN made most magnetic metals' net moments too large, a few by over half. A weak moment can be several times too large, and even a large one may not be real."]}, "notes": ["Grey tin, the reference for Sn, really lies about 0.02 eV per atom below white tin, the metal (Mehl et al., arXiv:2010.07168), and r²SCAN makes that 0.13. So a metal's formation energy can be about 0.1 eV too high for each Sn atom, as our fit to measured intermetallics also finds, with a wide scatter. That changes its energy above competing phases only as far as elemental Sn is one of those competing phases.", "In our tests r²SCAN made most magnetic metals' net moments too large, a few by over half. A weak moment can be several times too large, and even a large one may not be real."], "values": {"volume_Å3_per_atom": 16.3, "density_g_per_cm3": 9.84, "formation_energy_eV_per_atom": -0.529, "cohesive_energy_eV_per_atom": 4.2, "band_gap_eV": 0.0, "formation_energy_with_spin_orbit_eV_per_atom": -0.523, "band_gap_with_spin_orbit_eV": 0.0, "magnetic_order": "ferromagnetic", "net_spin_moment_μB_per_formula_unit": 4.38, "largest_atomic_spin_moment_μB": 4.21}, "structure": {"cell": {"a": 6.39}, "sites": [["Pd", "8c", 0.25, 0.25, 0.25], ["Mn", "4a", 0, 0, 0], ["Sn", "4b", 0.5, 0.5, 0.5]], "relaxed_in": "r²SCAN", "starting_structure": "a measured one from the Crystallography Open Database", "before_relaxation": {"space_group": "Fm-3m", "cell": {"a": 6.383}, "sites": [["Pd", "8c", 0.25, 0.25, 0.25], ["Mn", "4a", 0, 0, 0], ["Sn", "4b", 0.5, 0.5, 0.5]]}}, "measured": ["Measured at an unlisted temperature: a = 6.383 Å (Physica Status Solidi, Sectio A: Applied Research 3, 959, 1970; COD 1538726). The relaxed volume is 0.3% larger."], "notes_on_the_results": {"notes": ["Relaxed Pd₂MnSn: space group Fm-3m, 4 atoms in the primitive cell, 16.30 Å³ per atom, 9.84 g/cm³", "Neighbours: Pd has 4 Sn at 2.77 Å, 4 Mn at 2.77 Å and 6 Pd at 3.19 Å. Mn has 8 Pd at 2.77 Å and 6 Sn at 3.19 Å. Sn has 8 Pd at 2.77 Å and 6 Mn at 3.19 Å.", "Formation energy: −0.529 eV per atom, from fcc Pd (space group Fm-3m, ferromagnetic in r²SCAN, unlike the real metal; the moments lower it by about 10 meV per atom), antiferromagnetic δ-Mn (space group Im-3m, lower in r²SCAN than its usual form) and grey Sn (space group Fd-3m).", "Magnetism: ferromagnetic, with a net moment of 4.38 μB per formula unit (μ₀M = 0.782 T). The moments within atomic spheres, whose radii are about 0.4 of each atom's shortest bond and so grow with it, are Pd 0.08, Mn 4.21, Sn −0.04 μB.", "This is the lowest state found from five collinear starts. On the structure relaxed from parallel spins, rougher runs with fewer k-points give the states these energies in meV per Mn, by the share of Mn–Mn pairs that are opposed: parallel, 0; 1/4 at 4.52 Å and half at 6.39 Å, +19.4; 2/3 at 4.52 Å and 1/3 at 6.39 Å, +25; half at 4.52 Å and all at 6.39 Å, +32. With each relaxed and with the full k-points, the best other state lies 39 meV per Mn higher. The list leaves out further states, from +46 up.", "Band gap (r²SCAN): none, so it is a metal. The density of states at the Fermi level, averaged over about 0.1 eV, is 0.38 per eV per atom. Its spin polarisation is 10%, in favour of the minority spin.", "In r²SCAN it is a metal with spin–orbit coupling and without it. The coupling hardly changes the density of states at the Fermi level.", "Spin moments in μB with the coupling (and without it, on the same k-mesh), started from the ground state's own along c: Mn 4.20 (4.20), net 4.36 (4.36) per formula unit. Orbital moments aren't counted.", "In r²SCAN the coupling raises the formation energy by 0.006 eV per atom, to −0.523."]}, "run_times": {"this_calculation": ["r²SCAN single point, 6 runs (spin-polarised): from 4 s (4 atoms, 8×8×8 k-mesh, light settings) to 21 s (16 atoms, 128 k-points, light settings) on 4 vCPUs, summing to 67 s.", "r²SCAN single point, 2 runs (spin-polarised): 9 s (8 atoms, 864 k-points) and 35 s (16 atoms, 1,024 k-points) on 16 vCPUs (AMD EPYC).", "r²SCAN relaxation, 3 runs (4 atoms, spin-polarised, 4 steps): from 7 s (8×8×8 k-mesh) to 25 s (16×16×16 k-mesh) on 4 vCPUs, summing to 42 s.", "r²SCAN relaxation (8 atoms, 256 k-points, spin-polarised, 5 steps): 8 s on 16 vCPUs (AMD EPYC).", "r²SCAN single point with band energies (4 atoms, 16×16×16 k-mesh, bands at 132 k-points, spin-polarised): 35 s on 4 vCPUs (Intel Xeon Platinum 8175M).", "r²SCAN single point with density of states (4 atoms, 13×13×13 k-mesh, spin-polarised): 15 s on 4 vCPUs (Intel Xeon Platinum 8488C).", "r²SCAN+SOC single point with density of states (4 atoms, 13×13×13 k-mesh): 3.8 min on 4 vCPUs (Intel Xeon Platinum 8488C).", "Together these used 40 vCPU-minutes."]}}